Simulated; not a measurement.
{"formula": "La6RhPt5", "space_group": "C2/m", "property": "optical response and colour of a metal", "method": {"name": "r²SCAN", "program": "dft", "known_error": "In our tests on 21 metals, its reflectance near 633 nm missed the measured one by 4 percentage points in the median, but by 19 to 28 in copper, TiN and AuAl₂, and in an earlier test by 38 in VN."}, "notes": ["The spectrum is that of independent particles, without local fields or spin–orbit coupling. The free electrons' damping isn't calculated, but taken as 0.1 eV. The transitions between bands are smeared by 0.1 eV, and their lifetimes, which would smooth peaks and dips, are left out.", "A reflectance is a flat surface's at normal incidence, and the colour is that of its mirror reflection in daylight. They and ε are means over polarisations. The film is free-standing and has that mean ε, and the sunlight is AM1.5G. The sphere is far smaller than the wavelength, and a value for a range is a mean over photon energy. The dip is the lowest clear local minimum from 390 to 750 nm, and its place is only rough.", "r²SCAN misplaces the f levels of La, so the transitions from or to them are unreliable.", "The lowest plasmon is taken as the first energy at which ε₁ rises through zero with an ε₂ under 2, or under 5 if that zero is sharp. The strongest peak of energy loss can lie far higher."], "structure": {"cell": {"a": 7.33, "b": 12.673, "c": 7.326, "beta": 109.52}, "sites": [["La", "4i", 0.2437, 0, 0.7511], ["La", "8j", 0.2449, 0.1632, 0.2456], ["Rh", "2a", 0, 0, 0], ["Pt", "2d", 0, 0.5, 0.5], ["Pt", "4g", 0, 0.3338, 0], ["Pt", "4h", 0, 0.1698, 0.5]], "relaxed_in": "r²SCAN", "starting_structure": "a calculated one from the Alexandria database"}, "values": {"unscreened_plasma_energy_of_free_electrons_eV": 4.63, "least_unscreened_plasma_energy_over_polarisations_eV": 4.53, "polarisation_of_plasmon_and_onset": "none, as they are those of the mean ε", "lowest_plasmon_eV": 0.98, "interband_onset_eV": null, "width_of_clear_window_above_plasmon_eV": 0.0, "reflectance_percent": {"450 nm": 39, "550 nm": 53, "633 nm": 69, "650 nm": 68}, "permittivity_at_633_nm": {"ε1": -14, "ε2": 25}, "dip_in_reflectance": {"wavelength_nm": 480, "reflectance_percent": 34}, "interband_ε2": {"0.5 eV": 4.1, "0.75 eV": 1.7, "1 eV": 2.1, "1.25 eV": 12, "1.5 eV": 26, "2 eV": 21, "3 eV": 14, "5 eV": 8.0}, "plasmonic_quality_−ε1/ε2_at_633_nm": 0.55, "colour_CIELAB": {"L*": 79, "a*": 12, "b*": 18, "C*": 21}, "sunlight_absorbed_by_an_opaque_piece_percent": 46, "daylight_through_a_10_nm_film_percent": 36, "width_of_hyperbolic_range_eV": 0.0, "absorption_of_a_small_sphere_in_water_um2_per_um3": {"400 to 700 nm": 17, "700 to 1350 nm": 5.3}, "mean_interband_ε2_from_800_to_2500_nm": 8.2}, "ground_state": {"method": "r²SCAN", "program": "dft", "energy_above_hull_meV_per_atom": 46, "magnetic_order": "none"}, "notes_on_the_results": {"notes": ["The free electrons' plasma energy is 4.63 eV (4.7 along b, 4.7 nearly perpendicular to the bc plane and 4.5 at 4° from c). With the transitions between bands, the lowest plasmon lies at 0.98 eV, where the mean ε₁ rises through zero and ε₂, with the free electrons' part, is 4.2. With such a loss a zero counts only if its width is under a fifth of its energy, and this one's width is 0.10 eV, which depends on the assumed damping.", "Up to 8 eV, the mean ε₂ of the transitions between bands has local peaks of 38 at 1.7 eV and 15 at 3.4 eV. It is already over 1 at 0.3 eV, the lowest energy that is looked at, so no onset is given. It is over 1 at the plasmon, so no clear window, in which it would stay under 1, opens there.", "Between 0.5 and 5 eV, a small sphere of it in water absorbs with its most prominent peak at 0.94 eV, where its cross-section for each volume is 24 μm² per μm³ and ε is −3.6 + 3.9i for the polarisation that absorbs most. By 5 eV that cross-section has risen further, to 63. The sphere's plasmon needs ε₁ near −3.5 and a small ε₂.", "From 3.50 eV to 3.56 eV, ε₁ is negative for one polarisation and positive for another. But to count as hyperbolic it has to be larger in size than ε₂ in both, and no such range is 0.05 eV wide. Within that stretch it comes nearest at 3.53 eV, where ε is −0.49 + 15i nearly perpendicular to the bc plane and 0.44 + 15i at 7° from c."]}, "run_times": {"this_property": ["r²SCAN single point with independent-particle optics (12 atoms, 192 k-points, 278 bands, k·p interpolation between the k-points): 3.3 min on 16 vCPUs (Intel Xeon)."]}}